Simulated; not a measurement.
{"formula": "CrPdAu6", "space_group": "P4/mmm", "property": "Bader charges", "method": {"name": "r²SCAN, with Bader's analysis of the density", "program": "our DFT code", "known_error": "In our tests on over 100 crystals, our DFT code's and VASP's mean charges of an element differed by 0.01 e in the median, and by about 0.3 e at most, in perchlorates, where our DFT code's match a calculation with all the electrons."}, "notes": ["Sites are numbered by element in the order of the structure's list, and are given only where an element's atoms differ by 0.05 e or more.", "A Bader charge is not an oxidation state: in a salt it's usually smaller, and in an alloy it also counts how the atoms share the space.", "Our own script averages the atoms' charges, and gives any maximum of the density on a bond between two like atoms of a non-metal or metalloid to those atoms.", "Electrons between the atoms, as in an electride, count as an atom's unless the density has a maximum there.", "The values leave out spin–orbit coupling.", "The remaining notes are on the crystal's structure and ground state.", "r²SCAN puts the magnetic metals Cr, Fe and Co too low in energy beside many of their compounds, so one that has been made can seem unstable, most of all where that element is among its competing phases.", "r²SCAN can give a metal moments that are too large, or that the real one lacks, and can choose the wrong order."], "values": {"mean_charges_e": {"Cr": 1.04, "Pd": 0.06, "Au": -0.18}, "charges_of_unlike_sites_e": {"Au1": -0.3, "Au2": -0.06, "Au3": -0.19}, "mean_basin_volumes_Å3": {"Cr": 11.3, "Pd": 15.5, "Au": 18.2}}, "structure": {"cell": {"a": 4.082, "c": 8.143}, "sites": [["Cr", "1a", 0, 0, 0], ["Pd", "1b", 0, 0, 0.5], ["Au", "1c", 0.5, 0.5, 0], ["Au", "1d", 0.5, 0.5, 0.5], ["Au", "4i", 0, 0.5, 0.2496]], "relaxed_in": "r²SCAN", "starting_structure": "a calculated one from the Alexandria database"}, "ground_state": {"method": "r²SCAN", "program": "our DFT code", "energy_above_hull_meV_per_atom": 14, "magnetic_order": "antiferromagnetic"}, "run_times": {"this_property": ["Our DFT code, r²SCAN single point with Bader charges (16 atoms, 400 k-points, spin-polarised): 57 s on 16 vCPUs (AMD EPYC)."]}}